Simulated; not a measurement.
{"formula": "MnZrF6", "space_group": "R-3", "property": "magnetic ordering temperature, exchange couplings and magnons", "method": {"name": "r²SCAN+U (U = 1.7 eV on Mn) fit to collinear orders' energies, with a classical Monte Carlo", "program": "The DFT code and UppASD 6.0.2", "known_error": "On oxides and fluorides with a U it was mostly too low, and came within a quarter of the measured ordering temperature for 7 of 9 in our first test but only 1 of 11 in a second, where it gave 0.1 to 2 times the measured one, and it was far too high for a ferromagnetic iodide."}, "notes": ["The couplings are from the energies of collinear orders, with the relaxed crystal held. 12 runs were made, in cells of up to 32 atoms. The k-meshes have 16 to 36 points.", "The magnons are from linear spin-wave theory without anisotropy.", "The Curie–Weiss temperature is much rougher than an ordering temperature, and can have the wrong sign where couplings compete.", "A coupling's neighbours are the number of such pairs that an atom of its first site has, on average.", "With the same couplings, quantum spins S would have mean-field and Curie–Weiss temperatures (S + 1)/S times as large as these classical ones.", "With a U the couplings and magnons may still be too strong. Classical spins order too low, which can hide that in the temperature.", "The remaining notes are on the crystal's structure and ground state.", "In our tests on five chlorides and bromides, the gap in r²SCAN with a U was up to 1.5 eV too narrow. We have tested no fluoride, whose gap may be several eV too narrow.", "r²SCAN+U can choose the wrong magnetic order, or give one to a crystal that really has none."], "values": {"neel_temperature_K": 2.1, "mean_field_temperature_K": 2.7, "curie_weiss_temperature_K": -4.2, "model_keeps_the_order": true, "magnon_bandwidth_meV": 0.36, "fastest_magnon_speed_km_per_s": 0.26, "slowest_magnon_speed_km_per_s": 0.2, "mean_spins_with_what_they_induce_μB": {"Mn": 5.0}, "chief_couplings": [{"pair": "Mn–Mn", "distance_Å": 5.64, "neighbours": 6, "spins": "parallel", "J_meV": -0.03}, {"pair": "Mn–Mn", "distance_Å": 5.78, "neighbours": 6, "spins": "opposed", "J_meV": -0.04}, {"pair": "Mn–Mn", "distance_Å": 8.08, "neighbours": 6, "spins": "opposed", "J_meV": -0.11}]}, "structure": {"cell": {"a": 5.638, "c": 14.337}, "sites": [["Mn", "3a", 0, 0, 0], ["Zr", "3b", 0, 0, 0.5], ["F", "18f", 0.0079, 0.4286, 0.2479]], "relaxed_in": "r²SCAN+U (U = 1.7 eV on Mn)", "starting_structure": "a guess, made by putting other elements into another crystal's structure, and relaxing or resizing it with learned potentials"}, "ground_state": {"method": "r²SCAN+U", "program": "dft", "energy_above_hull_meV_per_atom": 16, "magnetic_order": "antiferromagnetic"}, "notes_on_the_results": {"notes": ["They are fitted to E = −Σ J e·e over pairs of unit vectors, so a positive J favours parallel spins. There are 3 couplings, out to 8.1 Å, which take in those of longer bonds. The fit misses the energies by 0.00 meV per spin, where those energies span 0.90 meV per spin.", "All of one atom's couplings add up to: Mn +0.71 meV. In such a sum each counts as positive where it favours this order. In the model, parallel spins lie 0.90 meV per spin above this order, with the structure held.", "In the model this order is stable against every small turn, so no spiral, canting or other order lies lower.", "The remaining notes are on the crystal's structure and ground state.", "The crystal lies 16 meV per atom above another structure of this formula, one from our own calculations in space group C2/m."]}, "run_times": {"this_property": ["r²SCAN+U single point, 4 runs (16 atoms, 32 k-points, spin-polarised): 17 to 30 s each on 4 vCPUs, summing to 94 s.", "r²SCAN+U single point, 8 runs (spin-polarised): from 7 s (16 atoms, 36 k-points) to 57 s (32 atoms, 16 k-points) on 16 vCPUs, summing to 3.7 min.", "UppASD, classical Heisenberg Monte Carlo temperature scan with the model's ground state and spin waves (2 spins and 18 couplings per cell, supercells of some thousands of spins): 21 s on 16 vCPUs (AMD EPYC).", "Together these used 71 vCPU-minutes."]}}